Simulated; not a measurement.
{"formula": "Ti6Co2N", "space_group": "P2_1/c", "property": "Bader charges", "method": {"name": "r²SCAN, with Bader's analysis of the density", "program": "our DFT code", "known_error": "In our tests on over 100 crystals, our DFT code's and VASP's mean charges of an element differed by 0.01 e in the median, and by about 0.3 e at most, in perchlorates, where our DFT code's match a calculation with all the electrons."}, "notes": ["Sites are numbered by element in the order of the structure's list, and are given only where an element's atoms differ by 0.05 e or more.", "A Bader charge is not an oxidation state: in a salt it's usually smaller, and in an alloy it also counts how the atoms share the space.", "Our own script averages the atoms' charges, and gives any maximum of the density on a bond between two like atoms of a non-metal or metalloid to those atoms.", "Electrons between the atoms, as in an electride, count as an atom's unless the density has a maximum there."], "structure": {"cell": {"a": 5.452, "b": 5.729, "c": 9.719, "beta": 123.09}, "sites": [["Ti", "4e", 0.1256, 0.0271, 0.2436], ["Ti", "4e", 0.2526, 0.6978, 0.0574], ["Ti", "4e", 0.3602, 0.1948, 0.0582], ["Co", "4e", 0.2937, 0.069, 0.7558], ["N", "2a", 0, 0, 0]], "relaxed_in": "r²SCAN", "starting_structure": "a calculated one from the Alexandria database"}, "values": {"mean_charges_e": {"Ti": 1.1, "Co": -2.35, "N": -1.91}, "charges_of_unlike_sites_e": {"Ti1": 1.13, "Ti2": 1.02, "Ti3": 1.15}, "mean_basin_volumes_Å3": {"Ti": 12.0, "Co": 22.0, "N": 11.2}}, "ground_state": {"method": "r²SCAN", "program": "our DFT code", "energy_above_hull_meV_per_atom": 99, "magnetic_order": "none"}, "run_times": {"this_property": ["Our DFT code, r²SCAN single point with Bader charges (18 atoms, 350 k-points): 56 s on 16 vCPUs (Intel Xeon)."]}}